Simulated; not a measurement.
{"formula": "ScMoO4", "space_group": "Pbcn", "property": "lattice thermal conductivity", "of": {"temperature_K": 600}, "method": {"name": "the phonons' Boltzmann equation with three-phonon, four-phonon and isotope scattering but none by spins, and wave-like tunnelling between branches, on forces from r²SCAN+U", "program": "The DFT code, phono3py 4.13 and FourPhonon 1.3, with our own scripts for the force constants", "known_error": "In our test of r²SCAN near 300 K on 7 crystals with such strongly damped phonons, it was typically a factor of 1.4 from the measured value, and mostly too low. None of those was a metal or a magnet, or held hydrogen."}, "notes": ["Those differ slightly, which adds to the error of any difference between the runs, and can by itself fail a check.", "The crystal is taken as perfectly ordered, and any mixing of its elements on one kind of site, as in a solid solution, would usually lower the conductivity, and greatly if their masses differ widely.", "The conductivity is a mean over directions, for the perfect lattice as it is at 0 K, whether or not that survives to this temperature.", "The force constants were fitted to the forces in 56 randomly displaced supercells, with Born charges found by perturbation theory with PBEsol+U, on the crystal as relaxed in that, with a U of 4.38 eV on Mo.", "The forces are those of the antiferromagnetic state that was calculated, at 0 K. Heat that the spins carry is left out, and so is their scattering of phonons. That scattering would lower the lattice's part, above all where the spins are disordered. In our test at 300 K, MnF₂, MnO and MnTe, and NiO and Fe₂O₃ with a U, came out at 0.7 to 1.4 times their measured conductivities, but Cr₂O₃ at 3.4 times.", "The strongest bonds set the cubic forces' share, which says little of a loosely held atom.", "The carriers' medians are weighted by the heat that each mode carries, and that of the free path needn't be the product of the other two. These medians follow whichever modes still carry the heat, so more scattering can raise them.", "Branches are counted from the lowest at each wavevector.", "The phonons' mesh has 315 wavevectors, and a listed mode's share of the heat is that of all its equivalent wavevectors together. The modes nearest Γ also stand for the longer waves that the mesh misses, so their shares, and those of the lowest frequencies, depend on the mesh.", "Tunnelling between branches is in the conductivity, and is left out of the shares of the heat and of the medians.", "The grains' walls are taken to scatter every phonon. The values by axis within one grain have the bulk crystal's tunnelling.", "An element's sites are numbered in the order in which the structure lists them.", "The heat capacity and the diffusivity too are the vibrations' alone.", "Wavevectors q are in the reciprocal axes of the conventional cell.", "The remaining notes are on the crystal's structure and ground state.", "The gap in r²SCAN+U may be too narrow, but a U on Mo or W can also open a gap in a crystal that is really a metal.", "r²SCAN+U can choose the wrong magnetic order, or give one to a crystal that really has none.", "A U can give moments to a compound with one d electron that really has none, as it does the metal SrVO₃, and VO₂, whose ions really pair."], "caution": "Some of these results are doubtful; see the notes after them.", "values": {"conductivity_W_per_m_K": 3.6, "conductivity_by_axis_W_per_m_K": {"a": 3.3, "b": 3.8, "c": 3.6}, "isotopically_pure_conductivity_W_per_m_K": 3.6, "conductivity_in_100_nm_grains_W_per_m_K": 3.1, "conductivity_by_axis_within_one_100_nm_grain_W_per_m_K": {"a": 2.8, "b": 3.3, "c": 3.1}, "frequency_below_which_heat_is_carried_in_100_nm_grains_cm-1": {"50%": 93, "90%": 247}, "percent_of_heat_by_the_lowest_three_branches_in_100_nm_grains": 57, "lattice_thermal_diffusivity_mm2_per_s": 1.1, "isochoric_heat_capacity_MJ_per_m3_K": 3.32, "heat_carriers": {"median_free_path_nm": 11, "median_speed_km_per_s": 3.5, "median_lifetime_ps": 2.9, "percent_of_heat_capacity_that_carries_half_the_heat": 0.82}, "frequency_below_which_heat_is_carried_cm-1": {"50%": 79, "90%": 222}, "percent_of_heat_by_frequency_cm-1": {"0 to 50": 22, "50 to 100": 38, "100 to 150": 19, "150 to 200": 9, "200 to 250": 4, "250 to 300": 2, "300 to 350": 1, "over 350": 5}, "percent_of_heat_by_branch": {"1": 27, "2": 19, "3": 18, "4": 5, "5": 4, "6": 3, "7 to 72": 25}, "modes_that_carry_the_most_heat": [{"branch": 3, "at": "q = (1/9, 0, 0)", "equivalent_wavevectors": 2, "frequency_cm-1": 55, "speed_km_per_s": 6.8, "lifetime_ps": 11, "percent_of_heat": 3.6}, {"branch": 3, "at": "q = (0, 0, 1/5)", "equivalent_wavevectors": 2, "frequency_cm-1": 52, "speed_km_per_s": 7.3, "lifetime_ps": 9.5, "percent_of_heat": 2.8}, {"branch": 1, "at": "q = (1/9, 1/7, 1/5)", "equivalent_wavevectors": 8, "frequency_cm-1": 46, "speed_km_per_s": 3.7, "lifetime_ps": 9.5, "percent_of_heat": 2.6}, {"branch": 1, "at": "q = (1/9, 0, 1/5)", "equivalent_wavevectors": 4, "frequency_cm-1": 36, "speed_km_per_s": 3.4, "lifetime_ps": 17, "percent_of_heat": 2.2}, {"branch": 3, "at": "q = (0, 1/7, 0)", "equivalent_wavevectors": 2, "frequency_cm-1": 58, "speed_km_per_s": 6.9, "lifetime_ps": 6.1, "percent_of_heat": 2.2}, {"branch": 1, "at": "q = (1/9, 1/7, 0)", "equivalent_wavevectors": 4, "frequency_cm-1": 37, "speed_km_per_s": 3.3, "lifetime_ps": 16, "percent_of_heat": 2.1}, {"branch": 1, "at": "q = (0, 1/7, 1/5)", "equivalent_wavevectors": 4, "frequency_cm-1": 41, "speed_km_per_s": 3.7, "lifetime_ps": 13, "percent_of_heat": 2.1}, {"branch": 2, "at": "q = (1/9, 1/7, 1/5)", "equivalent_wavevectors": 8, "frequency_cm-1": 54, "speed_km_per_s": 3.8, "lifetime_ps": 6.2, "percent_of_heat": 1.9}], "heat_capacity_weighted_anharmonic_linewidth_percent_of_frequency": 5.1, "cubic_forces_at_classical_thermal_displacements_percent_of_harmonic": 21, "four_phonon_percent_of_heat_carrying_phonons_scattering": 7, "tunnelling_percent_of_conductivity": 26}, "structure": {"cell": {"a": 4.747, "b": 5.75, "c": 10.144}, "sites": [["Sc", "4a", 0, 0, 0], ["Mo", "4c", 0, 0.3385, 0.25], ["O", "8d", 0.2041, 0.281, 0.0925], ["O", "8d", 0.2389, 0.0553, 0.3263]], "relaxed_in": "r²SCAN+U (U = 2.7 eV on Mo)", "starting_structure": "a calculated one from the Alexandria database"}, "ground_state": {"method": "r²SCAN+U", "program": "dft", "energy_above_hull_meV_per_atom": 37, "magnetic_order": "antiferromagnetic"}, "notes_on_the_results": {"notes": ["The conductivity would be 6% higher without four-phonon scattering, and unchanged in the relaxation-time approximation.", "Our own correction for the longest sound waves, which phono3py's mesh samples poorly, gives 11% of the conductivity.", "Tunnelling isn't calculated again for the mean values without four-phonon scattering, with one isotope of each element and in grains, but is held at 0.92 W/(m K).", "By the fitted force constants, the lowest optical mode at Γ is 95 cm⁻¹, with 62% of its kinetic energy on Sc and 32% on O (18% on O2 and 14% on O1); and the lowest mode of the waves that double the cell, at q = (0, 0, 1/2), is 62 cm⁻¹, moving the atoms mostly along b, with 54% of its kinetic energy on Mo, 26% on O (14% on O2 and 12% on O1) and 20% on Sc.", "At 600 K its phonons are strongly damped. Heat then also shifts their frequencies, which is left out, and can change the value by a third or more.", "A separate calculation of its harmonic spectrum, by frozen waves, found no imaginary mode at its own wavevectors."]}, "run_times": {"this_property": ["Drawing of randomly displaced supercells: 2 s on 4 vCPUs (AMD EPYC).", "r²SCAN+U single point, 4 runs (120 atoms, spin-polarised): from 5.5 min (6 k-points) to 15 min (12 k-points) on 16 vCPUs (AMD EPYC), summing to 33 min.", "r²SCAN+U single point (120 atoms, 6 k-points, spin-polarised): 27 min on 32 vCPUs (Intel Xeon).", "r²SCAN+U single point, 57 runs (spin-polarised): from 63 s (72 atoms, 12 k-points) to 5.1 min (120 atoms, 12 k-points) on 16 vCPUs (AMD EPYC), summing to 1.9 h.", "PBEsol+U single point, 5 runs (24 atoms, spin-polarised): from 25 s (36 k-points) to 84 s (144 k-points) on 4 vCPUs (Intel Xeon), summing to 3.2 min.", "PBEsol+U search for the lowest filling of the orbitals, 2 runs (24 atoms, 12 k-points, spin-polarised, light settings): 23 to 97 s each on 4 vCPUs (Intel Xeon).", "PBEsol+U relaxation (24 atoms, 36 k-points, spin-polarised, 6 steps): 38 s on 4 vCPUs (Intel Xeon 6975P-C).", "PBEsol+U single point with band energies, 3 runs (24 atoms, 144 k-points, spin-polarised): from 76 s (bands at 10 k-points) to 2.1 min (bands at 73 k-points) on 4 vCPUs (Intel Xeon), summing to 4.7 min.", "PBEsol+U DFPT permittivity and Born charges with their ground state (24 atoms, 80 k-points, 320-point k-mesh for the field's response in a reduced basis, spin-polarised): 7.0 min on 16 vCPUs (Intel Xeon).", "phono3py and FourPhonon, phonon Boltzmann transport with three-phonon scattering and randomly sampled four-phonon processes, after a fit of force constants to given forces (24 atoms, 315 three-phonon q-points): 5.9 min on 16 vCPUs (AMD EPYC).", "Together these used 57 vCPU-hours."]}}